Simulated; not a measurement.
{"material": "amorphous SiO₂/largely crystalline HfO₂ with an oxide layer of 50% Ga and 50% Lu", "family": "dipole layers between amorphous silica and largely crystalline hafnia", "design": {"dopant": "Ga", "codopant": "Lu", "share": 50}, "added_cations_1e14_per_cm2": {"Ga": 3.63, "Lu": 3.63}, "method": "Learned potentials made this structure. NEP89 quenched the two films, and PET-MAD relaxed them, and then, with every mass set to 25 u, melted the middle of the stack at 5000 K, held it at 3200 K for 4.5 ps, cooled it to 1400 K in 9 ps and then to 100 K, and relaxed it. r²SCAN in our DFT code at 500 eV (PAW, Γ point, dipole correction) then relaxed it for up to 12 steps, towards 0.12 eV/Å. Atoms tagged 0 stayed where the potentials put them, and those tagged 2 moved as one body. The undoped stacks' and crystalline oxides' values were calculated beforehand in our DFT code, with the same PAW files. A threshold shift is the vacuum step of a blank, which is the same stack with a layer of HfO₂, less this stack's.", "check_against_measurements": {"summary": "This method missed its check against measured shifts twice. At first, against the stack with no layer, only three of La, Al, Y, Mg and Sc had the right sign, where four were asked. The blank was brought in after that, and Ti, Ta, Sr and three lanthanides were tried, the last with Y standing in for them in the melt. Differences between layers were then 0.32 V off (root mean square), where 0.25 was allowed and predicting no change gives 0.44. Against the blank, ten of the 11 shifts were too negative, and two of the three measured as positive weren't reproduced. The most negative shift was about twice the largest reported for it, and for the four new elements with negative measured shifts, differences were no better than predicting none. So the check supports a large change's direction, and not its size. Most measured doses are unknown, and two values are inferred from abstracts. The other elements, and the gap, thickness and energy, are unchecked.", "properties": {"threshold shift": {"bar": "missed, with differences between layers 0.32 V off, where 0.25 was allowed and predicting no change gives 0.44, and two of three measured positive shifts not reproduced", "least_change_taken_as_resolved": "0.75 V"}}}, "limits": "There is no silicon channel, gate metal or fixed charge, and the layer was put at the interface by hand. The potentials have no explicit long-range electrostatics. PET-MAD's energies favour large dipoles more than r²SCAN's do, so it probably exaggerates differences between layers. The slab's free faces can set its gap. The melt's height is fixed by an assumed volume for each oxide, which the added thickness mostly repeats.", "zero_of_the_shifts": "The blank only adds HfO₂ to HfO₂, which should shift nothing, yet its vacuum step lies 0.26 ± 0.05 V from that of the stack with no layer, for an unknown cause. So the zero of these shifts is unsure by about that much, and those from the blank were mostly more negative than the measured ones.", "cells": 127, "threshold_shift_V": {"mean": 0.022, "standard_error": 0.071}, "added_thickness_angstrom": {"mean": 2.276, "standard_error": 0.022}, "slab_gap_r2SCAN_plus_HSE06_opening_eV": {"mean": 4.674, "standard_error": 0.165}, "energy_per_cation_from_crystalline_oxide_eV": {"mean": 0.212, "standard_error": 0.029}, "single_cells_shifts_V": [0.29, -1.36, 1.24, -0.94, 0.44, 0.17, -0.47, 0.25, -0.83, -0.29, -0.02, -0.97, -1.42, 0.12, 0.12, -0.28, -1.6, -0.68, 0.09, -0.39, 0.44, 0.51, 0.61, 0.63, -0.76, -0.41, -0.21, 0.75, 1.63, 0.09, -1.52, -0.03, 0.13, 2.09, -0.5, 0.27, 1.98, -0.4, -0.31, -0.34, 1.21, -0.2, -0.54, -0.61, 1.65, 0.75, 0.69, -0.82, 0.06, -0.36, 1.01, 0.43, -0.67, 0.26, 0.02, -0.85, 0.24, 0.43, -0.05, 0.22, -0.9, -0.69, -0.0, 0.11, -0.6, -0.31, 0.93, -0.64, 0.28, 0.1, 1.89, 2.54, -0.49, -0.5, 0.6, -0.88, -0.63, -0.34, 0.43, 0.81, 0.84, 0.09, -1.12, -1.28, -0.4, -0.1, 0.27, -0.4, 0.67, 0.5, 0.1, 0.91, 0.59, -0.02, 0.64, -0.49, 0.8, 0.33, 0.08, -0.6, -0.56, 0.06, -0.13, -0.08, 0.71, -1.3, -0.38, -0.6, 0.69, 0.83, -0.83, -0.04, -0.3, -0.88, 0.17, -0.78, 3.07, -0.81, -0.53, -0.37, 0.57, -1.02, 0.4, -0.01, 0.25, -0.21, 0.67], "report": "Means over 127 cells, each ± its standard error. Learned potentials melted, quenched and relaxed them, and r²SCAN relaxed their middles further.\nLeft out: 1 because the gap was under 0.2 eV.\nThreshold shift from the blank: +0.02 ± 0.07 V. Single cells scatter by 0.80 V, with quartiles of −0.52, −0.01 and +0.44 V.\nThat is a dipole of +0.01 ± 0.03 D for each added cation, counted positive where the hafnia's side is positive.\nFrom the stack with no layer, the shift would be +0.29 ± 0.08 V. The check against measurements didn't settle which zero is better.\nFormal ionic charges on the same atoms, with no electronic screening, would give +0.33 ± 0.38 V from the blank.\nIn 3 of the cells, HSE06 at fixed atoms moves the shift by +0.01 ± 0.06 V. That isn't included.\nNo measured shift was compared for Ga.\nNo measured shift was compared for Lu.\nGa: effective coordination number 4.1, with Ga–O bonds of 1.87 Å. Of its oxygens, 38% also bind Si and 59% Hf. Its depths have a standard deviation of 2.0 Å.\nLu: effective coordination number 5.1, with Lu–O bonds of 2.20 Å. Of its oxygens, 46% also bind Si and 57% Hf. Its depths have a standard deviation of 1.8 Å.\nAgainst the stack with no layer, Si–O–Si bridges change by −2.9 ± 0.2 a cell, and oxygens on just one Si by +5.8 ± 0.4. Against the blank, whose HfO₂ itself opens about two bridges, they change by −0.8 ± 0.2 and +1.7 ± 0.4.\nCells with an O–O bond: 1.\nThickness added to the stack with no layer: +2.28 ± 0.02 Å. The melt was held 2.29 Å taller, by an assumed 31.5 Å³ for each added cation with its oxygen, so this thickness mostly repeats an input.\nGap of the whole slab: 4.67 ± 0.16 eV, against 5.09 in the blank. It is r²SCAN's mean of 3.79 eV, plus the 0.89 eV that HSE06 adds in 3 of the cells.\nIn r²SCAN the highest filled state lies 92% on O, with 24% in the two unmelted outer layers. In r²SCAN the lowest empty state lies 49% on O, 35% on Hf, 10% on Ga, with 42% in the two unmelted outer layers. A state's shares are as our DFT code divides it among the atoms, and another division would give other shares.\nEnergy to take in a cation from Ga₂O₃ (space group 12, relaxed in r²SCAN in VASP) and Lu₂O₃ (space group 206, relaxed in r²SCAN in VASP): +0.21 ± 0.03 eV. It includes what the fast quench leaves in the glass.\nr²SCAN's root mean square force on the melted atoms was 0.18 eV/Å before it relaxed them. The largest force left in a cell has a median of 0.10 eV/Å, and is at most 2.03.", "run_times": ["melt and quench of 2 cells with the learned potential PET-MAD, 64 runs (164 atoms): 2,019 to 6,539 s each on 4 vCPUs (AMD EPYC, Intel Xeon).", "r²SCAN relaxation in our DFT code, 128 runs (164 atoms): 152 to 1,283 s each on 16 vCPUs (AMD EPYC, Intel Xeon).", "HSE06 single point in our DFT code, 3 runs (164 atoms): 629 to 732 s each on 16 vCPUs (AMD EPYC)."]}